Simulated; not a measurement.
{"formula": "CuVO3", "space_group": "R-3", "property": "quasiparticle band gap", "method": {"name": "G₀W₀ from r²SCAN with the DFT code's correction for the incomplete basis, without phonons or spin–orbit coupling, but for the values that name the coupling", "program": "The DFT code, with the basis correction from", "known_error": "In our tests on 40 compounds of Cu, G₀W₀ from r²SCAN with the basis correction and the self-energy's diagonal alone missed 26 measured band gaps by 0.3 eV on average (by 14% in the median) and by 0.8 at worst, and was too wide in 6 and too narrow in 20. It lay from 0.19 eV below to 0.78 eV above the 14 measured optical gaps, which excitons can lower, and differed from them by 7% in the median. Spin–orbit coupling was included in those tests."}, "notes": ["For the gap with spin–orbit coupling, each band edge is moved as the coupling moves it in r²SCAN.", "Coordinates of k are in the reciprocal axes of the conventional cell."], "caution": "Some of these results are doubtful; see the notes after them.", "structure": {"cell": {"a": 4.929, "c": 14.057}, "sites": [["Cu", "6c", 0, 0, 0.1415], ["V", "6c", 0, 0, 0.3552], ["O", "18f", 0.0078, 0.37, 0.9237]], "relaxed_in": "r²SCAN", "starting_structure": "a calculated one from the Materials Project"}, "values": {"band_gap_eV": 0.77, "gap_type": "direct, or nearly so", "valence_top_at": "near k = (0.46, −0.02, 1.09)", "conduction_bottom_at": "near k = (0.46, −0.02, 1.09)", "least_direct_gap_eV": 0.77, "numerical_error_eV": 0.25, "quasiparticle_weight_at_valence_top": 0.55, "quasiparticle_weight_at_conduction_bottom": 0.62, "gap_between_the_same_states_in_r²SCAN_eV": 0.74, "gap_between_the_same_states_with_bare_exchange_eV": 13.5, "band_gap_with_spin_orbit_eV": 0.74, "gap_type_with_spin_orbit": "indirect, but nearly direct", "valence_top_with_spin_orbit_at": "Γ", "conduction_bottom_with_spin_orbit_at": "near k = (0.53, 0.02, 0.06)", "least_direct_gap_with_spin_orbit_eV": 0.77}, "ground_state": {"method": "r²SCAN", "program": "dft", "energy_above_hull_meV_per_atom": 0, "band_gap_eV": 0.71, "magnetic_order": "none"}, "notes_on_the_results": {"notes": ["Other k-points, in another valley or along a flat band, lie so near an edge in energy that whether the gap is direct is too close to tell.", "In r²SCAN the valence-band top is at a point near k = (0.03, 0, 0.48), where G₀W₀'s band is too near its own top to tell which is higher.", "On 128 k-points, with the screening and the empty bands cut off at 100 eV, G₀W₀'s gap is an unconverged 0.99 eV between the final edge states. Extrapolating the mesh, from 64 and 128 points, changes that by 0.00 eV. The DFT code's own correction for the incomplete basis, taken from two further runs on that finer mesh, one without it and one with it and with the program's own choice of bands and screening cutoff, changes it by −0.22 eV. An edge lies between the mesh's points, where the correction is interpolated. The numerical error is about ±0.25 eV, mostly from the basis. The basis's share of that error isn't measured for this crystal, but is taken as 40% of the correction, and at least 0.25 eV.", "With a quasiparticle's weight this low, the one-step correction is unreliable.", "The compact d levels of Cu and V converge very slowly with the basis in GW, so where they form a band edge, the gap rests on the DFT code's correction for that basis, and may be off by a few tenths of an eV. Its accuracy isn't established for V, where the error may be larger.", "Spin–orbit coupling changes r²SCAN's gap by under 0.02 eV.", "As is usual, this G₀W₀ takes only the self-energy's diagonal, and linearises the quasiparticle equation. The weights Z are from the runs without the basis correction.", "The DFT code gives the quasiparticle levels and their correction for the basis, and our own scripts extrapolate them in k-points and interpolate them onto a denser mesh of k-points."]}, "run_times": {"this_property": ["G₀W₀@r²SCAN quasiparticle energies with their ground state (10 atoms, 4×4×4 k-mesh, 274 bands, 100 eV screening cutoff): 6.5 min on 4 vCPUs (Intel Xeon).", "G₀W₀@r²SCAN quasiparticle energies with their ground state (10 atoms, 128 k-points, 274 bands, 100 eV screening cutoff): 5.8 min on 16 vCPUs (AMD EPYC).", "r²SCAN single point with band energies, 2 runs (10 atoms, 245 k-points): 8 s (bands at 26 k-points) and 11 s (bands at 5 k-points) on 4 vCPUs.", "G₀W₀@r²SCAN quasiparticle energies without the basis correction, with their ground state (10 atoms, 128 k-points, 274 bands, 100 eV screening cutoff): 65 s on 4 vCPUs (Intel Xeon).", "G₀W₀@r²SCAN quasiparticle energies with the basis correction, with their ground state (10 atoms, 128 k-points, 209 bands, 100 eV screening cutoff): 2.1 min on 4 vCPUs (Intel Xeon).", "r²SCAN+SOC single point with band energies (10 atoms, 196 k-points, with a search for the band edges): 95 s on 16 vCPUs (AMD EPYC).", "Together these used 2.6 vCPU-hours."]}}